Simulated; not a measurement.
{"formula": "FeNi3", "space_group": "Imm2", "property": "magnetic moments under pressure", "method": {"name": "r²SCAN, from cells of slightly less and more volume with the shape and atoms relaxed, at 0 K", "program": "dft", "known_error": "In our tests of r²SCAN on three strongly magnetic metals, the net moment's fall with pressure was within 12% of the measured one in two of them, but three times too small in YFe₂, and in 29 crystals whose d ln m/d ln V was 1 or more, another meta-GGA found no magnetic order in half, and typically differed by a factor of two in the rest."}, "notes": ["The remaining notes are on the crystal's structure and ground state.", "r²SCAN puts the magnetic metals Cr, Fe and Co too low in energy beside many of their compounds, so one that has been made can seem unstable, most of all where that element is among its competing phases.", "r²SCAN can give a metal moments that are too large, or that the real one lacks, and can choose the wrong order."], "structure": {"cell": {"a": 2.493, "b": 8.129, "c": 4.286}, "sites": [["Fe", "2a", 0, 0, 0], ["Ni", "2b", 0, 0.5, 0.0004], ["Ni", "4d", 0, 0.2496, 0.6646]], "relaxed_in": "r²SCAN", "starting_structure": "a calculated one from the Alexandria database"}, "values": {"log_moment_slope_with_log_volume": 0.6, "hydrostatic_bulk_modulus_GPa": 204}, "ground_state": {"method": "r²SCAN", "program": "dft", "energy_above_hull_meV_per_atom": 102, "magnetic_order": "ferromagnetic"}, "notes_on_the_results": {"notes": ["With 2% less and more volume (steps of 0.02 in ln V), and the shape and atoms relaxed, in the same magnetic order, the pressure changes by +4.28 and −3.88 GPa, which is a bulk modulus of 204 GPa. Each 1% of volume changes a by 0.37%, b by 0.34% and c by 0.29%.", "The integral of the spin density's size, which is 1.48 μB per atom, changes by −1.19% when squeezed and by +1.21% when stretched, so d ln m/d ln V is 0.60. The net moment changes by −0.052 and +0.054 μB per formula unit.", "The remaining notes are on the crystal's structure and ground state.", "The crystal lies 102 meV per atom above another structure of this formula, a measured one (COD 9013941) in space group Pm-3m."]}, "run_times": {"this_property": ["r²SCAN relaxation in a fixed cell, 8 runs (4 atoms, 5,184 k-points, spin-polarised): from 32 s (1 step) to 59 s (4 steps) on 16 vCPUs (AMD EPYC), summing to 5.9 min."]}}